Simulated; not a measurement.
{"formula": "K2La4Cu4S9", "space_group": "C2/m", "property": "electric field gradients and quadrupole couplings", "method": {"name": "r²SCAN", "program": "dft", "known_error": "In our tests on 74 crystals, 83 quadrupole couplings of various elements lay typically 10% from the measured ones, and within 25% four times in five, though small ones can be far off."}, "notes": ["The gradients are for atoms at rest. Vzz is the tensor's principal value of largest size. A coupling is the size of eQVzz/h, for the isotope's tabulated quadrupole moment Q (Stone, IAEA, INDC(NDS)-0833, 2021). A site's number counts its element's sites in the structure's order.", "The remaining notes are on the crystal's structure and ground state.", "r²SCAN puts Cu's and Ag's filled d levels too high, so such a compound's gap is typically 0.6 to 1.1 eV too narrow, and can close."], "caution": "Some of these results are doubtful; see the notes after them.", "values": {"sites": {"K": {"Vzz_1e21_V_per_m2": -0.66, "asymmetry": 0.32, "isotope": "39K", "quadrupole_coupling_size_MHz": 0.959, "highest_NQR_line_MHz": 0.487}, "La1": {"Vzz_1e21_V_per_m2": -5.18, "asymmetry": 0.5, "isotope": "139La", "quadrupole_coupling_size_MHz": 25.8, "highest_NQR_line_MHz": 5.38}, "La2": {"Vzz_1e21_V_per_m2": 1.52, "asymmetry": 0.02, "isotope": "139La", "quadrupole_coupling_size_MHz": 7.55, "highest_NQR_line_MHz": 1.62}, "Cu1": {"Vzz_1e21_V_per_m2": -2.2, "asymmetry": 0.84, "Vzz_axis": "along b", "isotope": "63Cu", "quadrupole_coupling_size_MHz": 11.7, "highest_NQR_line_MHz": 6.52}, "Cu2": {"Vzz_1e21_V_per_m2": 8.38, "asymmetry": 0.01, "Vzz_axis": "at 89° to its shortest bond (to S)", "isotope": "63Cu", "quadrupole_coupling_size_MHz": 44.6, "highest_NQR_line_MHz": 22.3}, "S1": {"Vzz_1e21_V_per_m2": -0.33, "asymmetry": 0.55, "isotope": "33S", "quadrupole_coupling_size_MHz": 0.549, "highest_NQR_line_MHz": 0.288}, "S2": {"Vzz_1e21_V_per_m2": 6.3, "asymmetry": 0.64, "isotope": "33S", "quadrupole_coupling_size_MHz": 10.6, "highest_NQR_line_MHz": 5.63}, "S3": {"Vzz_1e21_V_per_m2": 4.13, "asymmetry": 0.4, "isotope": "33S", "quadrupole_coupling_size_MHz": 6.93, "highest_NQR_line_MHz": 3.56}, "S4": {"Vzz_1e21_V_per_m2": 6.12, "asymmetry": 0.69, "isotope": "33S", "quadrupole_coupling_size_MHz": 10.3, "highest_NQR_line_MHz": 5.53}, "S5": {"Vzz_1e21_V_per_m2": 6.8, "asymmetry": 0.69, "isotope": "33S", "quadrupole_coupling_size_MHz": 11.4, "highest_NQR_line_MHz": 6.14}}}, "structure": {"cell": {"a": 13.988, "b": 4.087, "c": 16.809, "beta": 108.37}, "sites": [["K", "4i", 0.0219, 0, 0.7796], ["La", "4i", 0.2172, 0, 0.607], ["La", "4i", 0.3435, 0, 0.9432], ["Cu", "4i", 0.2525, 0, 0.2231], ["Cu", "4i", 0.438, 0, 0.5917], ["S", "2a", 0, 0, 0], ["S", "4i", 0.1385, 0, 0.4227], ["S", "4i", 0.3056, 0, 0.1047], ["S", "4i", 0.3394, 0, 0.7758], ["S", "4i", 0.3933, 0, 0.3472]], "relaxed_in": "r²SCAN", "starting_structure": "a guess, made by putting other elements into another crystal's structure, and relaxing or resizing it with learned potentials"}, "ground_state": {"method": "r²SCAN", "program": "dft", "energy_above_hull_meV_per_atom": 26, "magnetic_order": "none"}, "notes_on_the_results": {"notes": ["By Löwdin's projections, Cu1's d orbitals hold 9.78 electrons, and dxy + dx²−y² − (dxz + dyz)/2 − dz² is −0.03, with z along the axis of Vzz; Cu2's d orbitals hold 9.78 electrons, and dxy + dx²−y² − (dxz + dyz)/2 − dz² is −0.06, with z along the axis of Vzz. These counts move charge from anions to cations, so they compare only between sites with like neighbours, and to about 0.03 electron. A positive imbalance makes Vzz more positive, but uneven p orbitals, which aren't counted, often outweigh it.", "Where the asymmetry is near 1, Vzz's sign and axis say little."]}, "run_times": {"this_property": ["r²SCAN single point with electric field gradients (19 atoms, 90 k-points): 8 s on 16 vCPUs (AMD EPYC).", "r²SCAN single point (19 atoms, 90 k-points): 23 s on 16 vCPUs (Intel Xeon).", "Together these used 8.3 vCPU-minutes."]}}